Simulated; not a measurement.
{"formula": "SrPbCr2O8", "space_group": "P-3m1", "property": "band gap", "method": {"name": "HSE06, without phonons or spin–orbit coupling, but for the values that name the coupling", "program": "dft", "known_error": "We have no test on chromates, and in our tests on 35 oxides of other early transition metals with wide gaps, HSE06 lay 1.0 eV above the measured edge of absorption on average."}, "notes": ["The chromate ion also absorbs light below this gap, by an excitation within the ion, so the gap is no edge of absorption.", "The change that spin–orbit coupling makes to the gap is from HSE06 made self-consistent with it."], "values": {"band_gap_eV": 3.47, "gap_type": "indirect", "valence_top_at": "K", "conduction_bottom_at": "L", "least_direct_gap_eV": 3.68, "least_direct_gap_at": "H", "band_gap_with_spin_orbit_eV": 3.39, "least_direct_gap_with_spin_orbit_eV": 3.49}, "structure": {"cell": {"a": 5.642, "c": 7.588}, "sites": [["Sr", "1a", 0, 0, 0], ["Pb", "1b", 0, 0, 0.5], ["Cr", "2d", "1/3", "2/3", 0.1903], ["O", "2d", "1/3", "2/3", 0.9784], ["O", "6i", 0.1731, 0.8269, 0.2598]], "relaxed_in": "r²SCAN", "starting_structure": "a calculated one from the Alexandria database"}, "ground_state": {"method": "r²SCAN", "program": "dft", "energy_above_hull_meV_per_atom": 74, "band_gap_eV": 2.55, "band_gap_with_spin_orbit_eV": 2.5, "magnetic_order": "none"}, "run_times": {"this_property": ["HSE06 single point with band energies, 2 runs (12 atoms): 26 s (18 k-points, bands at 1 k-point) and 33 s (48 k-points, bands at 5 k-points) on 16 vCPUs (Intel Xeon).", "HSE06+SOC single point with band energies (12 atoms, 18 k-points, bands at 1 k-point): 64 s on 16 vCPUs (Intel Xeon).", "Together these used 33 vCPU-minutes."]}}